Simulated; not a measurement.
{"material": "VNi₃ on SiGe(001)", "family": "metallic compounds on silicon and germanium", "design": {"semiconductor": "SiGe", "face": "(001)", "contact": "VNi3"}, "name": "VNi₃ on SiGe(001)", "semiconductor": "SiGe", "semiconductor_face": "(001)", "contact": "VNi3", "contact_structure": "relaxed from COD 1537762", "contact_space_group": "I4/mmm", "spin": "none, so any magnetic order is left out", "terminating_element": null, "segregated_element": null, "method": "Periodic cells of alternating semiconductor and contact, each with two interfaces and its own orientation of the contact, which takes the strain. The learned potential PET-MAD chose each cell's endings and arrangement. Our DFT code then relaxed all but the semiconductor's middle in r²SCAN (PAW, 480 eV). A barrier joins r²SCAN's Fermi level to the bulk's HSE06 band edges through the electrostatic potential in that middle, with spin–orbit coupling in the valence edge. It and the interface energy are means of the cell's two interfaces. The interface energy is against the bulk semiconductor and the strained contact, whose strain energy is the learned potential's, at the chemical potentials given, which are in the middle of any range that is left free, and against the pure element for any added atoms. That with no reservoir has each cell at the potentials that favour it least, of those that the two crystals allow. A relaxation has settled once its forces are under 0.12 eV/Å and the next step promises under 0.03 eV, or once they are under 0.35 eV/Å and two steps have gained under 0.03 eV.", "check_against_measurements": {"summary": "This method failed its comparison with measurements on such contacts. Against published barriers of 12 compound contacts on Si and Ge, half of them sputtered nitrides and most with one reading, it was 0.30 eV off (root mean square). The difference between two contacts was 0.36 eV off, which is worse than the 0.26 eV of predicting none, and had the right sign in only 7 of 18 pairs that differ by 0.2 eV or more. Three of the nitrides, including the worst miss, had an amorphous layer at the interface, which the calculation lacks, but it fails without them too. SiGe and interface energies are unchecked. So these values are this method's, and aren't known to be a real contact's.", "properties": {}}, "notes": ["every interface is clean and at 0 K; the search lets the outer 3 to 4 Å of each crystal mix, which for a reactive metal can take up most or all of the contact, as that may be only 11 Å thick", "the search is short and can miss the lowest arrangement, and the barriers have no image lowering or band bending", "the k-mesh is shifted to leave out the zone's centre, so states at a band's very edge aren't sampled; a negative barrier means that the Fermi level lies in the band, and its size is rough", "VASP supplied the band edges' small steps from the k-mesh to the true extrema, and the spin–orbit shift", "SiGe is an ordered crystal, which stands for the alloy with equal parts"], "caution": "Some of these results are doubtful; see the notes after them.", "electron_barrier_eV": 0.64, "hole_barrier_eV": 0.39, "hse06_band_gap_eV": 1.03, "interface_energy_J_per_m2": 0.43, "interface_energy_with_no_reservoir_J_per_m2": 0.68, "values_are": "means over the cells", "cells_without_a_result": 0, "barrier_standard_error_eV": 0.14, "barrier_standard_error_is": "from the 0.14 eV by which such a contact's cells usually scatter", "chemical_potentials_against_the_elements_eV": {"Si": 0.01, "Ge": 0.01, "V": -0.46, "Ni": -0.14}, "cells": [{"contact_face": "(001)", "contact_strains_percent": [0.5, 0.5], "area_angstrom2": 61.5, "formula": "Ge32Ni69Si35V19", "electron_barrier_eV": 0.64, "hole_barrier_eV": 0.39, "interface_energy_J_per_m2": 0.43, "rough_electron_barriers_at_the_semiconductors_upper_and_lower_faces_from_the_field_in_its_middle_eV": [0.53, 0.76], "depth_of_the_deepest_atom_whose_bonding_differs_from_the_bulks_angstrom": 5.5, "k_mesh": [4, 4, 1], "largest_force_eV_per_angstrom": 0.06, "relaxation_settled": true, "thickest_mixed_layer_angstrom": 2.8, "contact_atoms": 88, "contact_atoms_over_3.6_angstrom_from_the_semiconductors": 50, "structure_from_the_learned_potential": {"lattice_angstrom": [[7.841, 0.0, 0.0], [0.0, 7.841, 0.0], [-1.47, 3.484, 37.621]], "species": ["Si", "V", "V", "Ni", "V", "V", "Ni", "Ni", "Ni", "Ni", "Si", "Ni", "Ni", "Si", "Si", "Ni", "Ni", "Ni", "Ni", "Si", "Ni", "Ge", "Ge", "Ge", "Ge", "Si", "Si", "Si", "Si", "Ge", "Ge", "Ge", "Ge", "Si", "Si", "Si", "Si", "Ge", "Ge", "Ge", "Ge", "Si", "Si", "Si", "Si", "Ge", "Ge", "Ge", "Ge", "Si", "Si", "Si", "Si", "Ge", "Ge", "Ge", "Ge", "Si", "Si", "Si", "Si", "Ge", "Ge", "Ge", "Ge", "Si", "Si", "Si", "Si", "Ge", "Ge", "Ge", "Ge", "Si", "Si", "Si", "Si", "Ni", "Ge", "Ge", "Ni", "Ge", "Ge", "Si", "Si", "Ni", "Ni", "Ni", "Ni", "Ni", "Ni", "Ni", "Ni", "Ni", "Ni", "Ni", "Ni", "Ni", "Ni", "Ni", "V", "V", "V", "V", "V", "Ni", "Ni", "Ni", "Ni", "Ni", "Ni", "Ni", "Ni", "Ni", "Ni", "Ni", "Ni", "Ni", "Ni", "Ni", "V", "V", "V", "V", "V", "Ni", "Ni", "Ni", "Ni", "Ni", "Ni", "Ni", "Ni", "Ni", "Ni", "Ni", "Ni", "Ni", "Ni", "Ni", "V", "V", "V", "V", "V", "Ni", "Ni", "Ni", "Ni", "Ni", "Ni", "Ni", "Ni", "Ni", "Ni"], "cartesian_positions_angstrom": [[2.323, 0.928, -14.622], [0.663, 3.948, -14.432], [3.92, 5.526, -14.366], [4.519, 0.035, -14.365], [5.388, 2.332, -14.264], [6.852, 6.998, -14.234], [6.168, 4.654, -14.23], [2.984, 3.256, -14.222], [1.481, 6.644, -14.024], [7.853, 1.392, -13.948], [2.292, 4.884, -12.63], [3.547, 1.577, -12.562], [0.064, 5.239, -12.497], [6.838, 3.246, -12.448], [5.434, 0.456, -12.361], [3.398, 6.892, -12.339], [4.477, 3.878, -12.308], [5.636, 6.033, -12.291], [1.274, 2.858, -12.272], [1.624, 0.481, -12.289], [7.48, 7.639, -11.84], [7.773, 1.735, -10.483], [3.983, 5.473, -10.458], [3.911, 2.452, -10.434], [-0.001, 5.978, -10.31], [1.929, 2.052, -9.091], [2.032, 5.854, -9.054], [5.847, 1.984, -9.046], [5.87, 5.839, -8.991], [2.019, 0.033, -7.71], [5.852, 7.848, -7.654], [1.923, 3.936, -7.606], [5.893, 3.898, -7.593], [3.908, 3.914, -6.241], [3.92, 0.008, -6.241], [-0.009, 3.922, -6.21], [0.022, 0.003, -6.296], [3.921, 5.881, -4.852], [3.921, 1.96, -4.852], [0.0, 5.881, -4.852], [0.0, 1.96, -4.852], [5.881, 1.96, -3.465], [5.881, 5.881, -3.465], [1.96, 1.96, -3.465], [1.96, 5.881, -3.465], [5.881, 3.921, -2.079], [5.881, 0.0, -2.079], [1.96, 3.921, -2.079], [1.96, 0.0, -2.079], [0.0, 0.0, -0.693], [0.0, 3.921, -0.693], [3.921, 0.0, -0.693], [3.921, 3.921, -0.693], [0.0, 1.96, 0.693], [0.0, 5.881, 0.693], [3.921, 1.96, 0.693], [3.921, 5.881, 0.693], [1.96, 5.881, 2.079], [1.96, 1.96, 2.079], [5.881, 5.881, 2.079], [5.881, 1.96, 2.079], [1.96, 0.0, 3.465], [1.96, 3.921, 3.465], [5.881, 0.0, 3.465], [5.881, 3.921, 3.465], [3.921, 3.921, 4.852], [3.921, 0.0, 4.852], [7.841, 3.921, 4.852], [7.841, 0.0, 4.852], [3.922, 5.879, 6.28], [3.922, 1.959, 6.155], [7.843, 5.88, 6.173], [7.843, 1.958, 6.295], [1.89, 5.785, 7.684], [5.95, 5.96, 7.685], [5.735, 1.766, 7.72], [2.106, 2.14, 7.724], [7.841, 1.961, 8.774], [2.011, 0.037, 8.878], [5.825, 3.866, 8.879], [3.923, 5.881, 8.916], [7.137, 7.436, 9.29], [0.701, 4.322, 9.293], [3.214, 3.529, 9.367], [4.625, 0.39, 9.37], [1.564, 2.717, 10.879], [6.277, 1.202, 10.882], [5.473, 6.661, 10.903], [2.368, 5.099, 10.903], [0.8, 0.383, 10.912], [3.92, 1.959, 10.942], [7.04, 3.534, 10.912], [4.717, 4.342, 10.911], [3.122, 7.419, 10.911], [7.84, 5.88, 10.979], [2.352, 1.174, 12.644], [5.488, 2.746, 12.644], [3.92, 5.88, 12.647], [0.788, 4.301, 12.654], [7.052, 7.457, 12.655], [3.11, 3.532, 12.669], [4.728, 0.385, 12.669], [7.84, 1.958, 12.693], [1.562, 6.672, 12.697], [6.277, 5.085, 12.698], [0.782, 0.39, 14.447], [5.487, 6.666, 14.444], [2.351, 5.092, 14.444], [7.057, 3.527, 14.448], [3.919, 1.958, 14.435], [6.27, 1.177, 14.444], [3.139, 7.45, 14.442], [7.841, 5.878, 14.446], [4.699, 4.308, 14.442], [1.569, 2.74, 14.446], [7.84, 1.959, 16.226], [4.705, 0.392, 16.224], [1.569, 6.666, 16.224], [6.271, 5.097, 16.222], [3.134, 3.525, 16.225], [0.784, 4.311, 16.229], [5.482, 2.74, 16.222], [2.354, 1.175, 16.225], [7.055, 7.447, 16.225], [3.919, 5.878, 16.223], [1.568, 2.742, 18.004], [6.27, 1.17, 18.002], [3.136, 7.45, 18.002], [7.837, 5.882, 18.003], [4.702, 4.306, 17.995], [7.054, 3.526, 17.996], [3.922, 1.956, 18.007], [0.78, 0.392, 18.003], [5.488, 6.661, 18.001], [2.35, 5.096, 18.002], [0.779, 4.315, 19.771], [5.49, 2.741, 19.781], [2.355, 1.177, 19.78], [7.048, 7.449, 19.792], [3.926, 5.874, 19.766], [1.565, 6.686, 19.767], [6.258, 5.079, 19.773], [3.146, 3.528, 19.779], [7.826, 1.962, 19.776], [4.713, 0.373, 19.781], [2.384, 5.141, 21.507], [7.019, 3.518, 21.572], [3.933, 1.945, 21.546], [0.784, 0.414, 21.56], [5.475, 6.618, 21.572], [7.819, 5.89, 21.532], [4.717, 4.3, 21.592], [1.549, 2.723, 21.527], [6.272, 1.191, 21.591], [3.151, 7.433, 21.564]]}, "structure_relaxed_in_r2scan": {"lattice_angstrom": [[7.841, 0.0, 0.0], [0.0, 7.841, 0.0], [-1.472, 3.479, 37.642]], "species": ["Si", "V", "V", "Ni", "V", "V", "Ni", "Ni", "Ni", "Ni", "Si", "Ni", "Ni", "Si", "Si", "Ni", "Ni", "Ni", "Ni", "Si", "Ni", "Ge", "Ge", "Ge", "Ge", "Si", "Si", "Si", "Si", "Ge", "Ge", "Ge", "Ge", "Si", "Si", "Si", "Si", "Ge", "Ge", "Ge", "Ge", "Si", "Si", "Si", "Si", "Ge", "Ge", "Ge", "Ge", "Si", "Si", "Si", "Si", "Ge", "Ge", "Ge", "Ge", "Si", "Si", "Si", "Si", "Ge", "Ge", "Ge", "Ge", "Si", "Si", "Si", "Si", "Ge", "Ge", "Ge", "Ge", "Si", "Si", "Si", "Si", "Ni", "Ge", "Ge", "Ni", "Ge", "Ge", "Si", "Si", "Ni", "Ni", "Ni", "Ni", "Ni", "Ni", "Ni", "Ni", "Ni", "Ni", "Ni", "Ni", "Ni", "Ni", "Ni", "V", "V", "V", "V", "V", "Ni", "Ni", "Ni", "Ni", "Ni", "Ni", "Ni", "Ni", "Ni", "Ni", "Ni", "Ni", "Ni", "Ni", "Ni", "V", "V", "V", "V", "V", "Ni", "Ni", "Ni", "Ni", "Ni", "Ni", "Ni", "Ni", "Ni", "Ni", "Ni", "Ni", "Ni", "Ni", "Ni", "V", "V", "V", "V", "V", "Ni", "Ni", "Ni", "Ni", "Ni", "Ni", "Ni", "Ni", "Ni", "Ni"], "cartesian_positions_angstrom": [[2.313, 0.947, -14.619], [0.675, 3.947, -14.456], [3.943, 5.534, -14.372], [4.498, 0.038, -14.366], [5.412, 2.331, -14.268], [6.838, 7.03, -14.226], [6.174, 4.66, -14.221], [2.998, 3.245, -14.222], [1.52, 6.643, -14.06], [7.839, 1.398, -13.938], [2.319, 4.866, -12.653], [3.535, 1.559, -12.542], [0.091, 5.275, -12.525], [6.856, 3.282, -12.432], [5.407, 0.425, -12.358], [3.387, 6.88, -12.366], [4.52, 3.833, -12.302], [5.649, 6.002, -12.253], [1.288, 2.864, -12.295], [1.598, 0.458, -12.3], [7.446, 7.652, -11.825], [7.774, 1.755, -10.481], [3.989, 5.436, -10.482], [3.914, 2.462, -10.422], [0.009, 5.984, -10.319], [1.932, 2.041, -9.078], [2.039, 5.834, -9.056], [5.854, 1.98, -9.034], [5.878, 5.837, -8.992], [2.015, 0.02, -7.711], [5.845, 7.842, -7.655], [1.921, 3.932, -7.602], [5.886, 3.898, -7.592], [3.904, 3.911, -6.237], [3.917, 0.008, -6.237], [-0.012, 3.923, -6.207], [0.018, -0.002, -6.298], [3.921, 5.881, -4.852], [3.921, 1.96, -4.852], [0.0, 5.881, -4.852], [0.0, 1.96, -4.852], [5.881, 1.96, -3.465], [5.881, 5.881, -3.465], [1.96, 1.96, -3.465], [1.96, 5.881, -3.465], [5.881, 3.921, -2.079], [5.881, 0.0, -2.079], [1.96, 3.921, -2.079], [1.96, 0.0, -2.079], [0.0, 0.0, -0.693], [0.0, 3.921, -0.693], [3.921, 0.0, -0.693], [3.921, 3.921, -0.693], [0.0, 1.96, 0.693], [0.0, 5.881, 0.693], [3.921, 1.96, 0.693], [3.921, 5.881, 0.693], [1.96, 5.881, 2.079], [1.96, 1.96, 2.079], [5.881, 5.881, 2.079], [5.881, 1.96, 2.079], [1.96, 0.0, 3.465], [1.96, 3.921, 3.465], [5.881, 0.0, 3.465], [5.881, 3.921, 3.465], [3.921, 3.921, 4.852], [3.921, 0.0, 4.852], [7.841, 3.921, 4.852], [7.841, 0.0, 4.852], [3.923, 5.881, 6.283], [3.921, 1.96, 6.14], [7.843, 5.881, 6.151], [7.843, 1.961, 6.303], [1.862, 5.801, 7.676], [5.984, 5.959, 7.675], [5.712, 1.775, 7.711], [2.131, 2.146, 7.713], [7.841, 1.962, 8.763], [2.0, 0.03, 8.895], [5.842, 3.89, 8.896], [3.922, 5.883, 8.857], [7.142, 7.447, 9.333], [0.699, 4.317, 9.333], [3.214, 3.526, 9.382], [4.627, 0.399, 9.382], [1.572, 2.732, 10.946], [6.27, 1.19, 10.947], [5.464, 6.67, 10.936], [2.377, 5.094, 10.937], [0.802, 0.392, 10.944], [3.921, 1.962, 10.958], [7.04, 3.53, 10.945], [4.714, 4.347, 10.921], [3.128, 7.417, 10.92], [7.841, 5.882, 10.991], [2.357, 1.181, 12.664], [5.484, 2.742, 12.665], [3.92, 5.882, 12.661], [0.786, 4.318, 12.677], [7.056, 7.445, 12.676], [3.124, 3.536, 12.704], [4.717, 0.386, 12.703], [7.842, 1.962, 12.726], [1.565, 6.694, 12.714], [6.276, 5.069, 12.714], [0.782, 0.394, 14.469], [5.486, 6.666, 14.46], [2.354, 5.098, 14.461], [7.06, 3.529, 14.469], [3.92, 1.96, 14.456], [6.272, 1.175, 14.462], [3.135, 7.452, 14.463], [7.842, 5.882, 14.463], [4.704, 4.312, 14.463], [1.571, 2.747, 14.464], [7.843, 1.961, 16.24], [4.704, 0.392, 16.234], [1.569, 6.667, 16.237], [6.273, 5.099, 16.236], [3.137, 3.527, 16.237], [0.786, 4.316, 16.245], [5.486, 2.741, 16.238], [2.354, 1.179, 16.244], [7.056, 7.449, 16.242], [3.921, 5.881, 16.24], [1.571, 2.745, 18.021], [6.271, 1.172, 18.016], [3.138, 7.452, 18.017], [7.839, 5.887, 18.02], [4.704, 4.31, 18.008], [7.057, 3.527, 18.012], [3.925, 1.956, 18.019], [0.781, 0.397, 18.019], [5.489, 6.666, 18.015], [2.35, 5.1, 18.018], [0.779, 4.312, 19.785], [5.491, 2.744, 19.796], [2.358, 1.178, 19.802], [7.048, 7.459, 19.815], [3.928, 5.877, 19.788], [1.569, 6.69, 19.774], [6.263, 5.083, 19.779], [3.151, 3.53, 19.785], [7.824, 1.962, 19.792], [4.714, 0.376, 19.788], [2.379, 5.136, 21.513], [7.022, 3.529, 21.582], [3.939, 1.951, 21.562], [0.795, 0.42, 21.593], [5.484, 6.614, 21.594], [7.83, 5.889, 21.527], [4.717, 4.295, 21.598], [1.55, 2.739, 21.527], [6.269, 1.197, 21.622], [3.152, 7.435, 21.581]]}}], "notes_on_the_results": {"notes": ["in its cell the two crystals have mixed, so the interface isn't abrupt: the barrier there is that of the mixed layer found, and not of the contact's own crystal and face, and the interface energy includes the heat of that reaction, as far as this thin cell and short search let it go", "the search could add or remove atoms at the chemical potentials given, as if from a reservoir, and the interface energy includes what that gained; had the two crystals been their only source, with pure elements left over, the same cells would give 0.68 J/m², or less if those elements reacted in turn"]}, "run_times": ["structure search with the learned potential PET-MAD (155 atoms): 809 s on 16 vCPUs (AMD EPYC).", "r²SCAN relaxation in our DFT code (155 atoms): 137 s on 16 vCPUs (AMD EPYC).", "r²SCAN single point in our DFT code (155 atoms): 1,255 s on 16 vCPUs (AMD EPYC)."]}